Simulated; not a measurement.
{"formula": "SrPd2Ge2", "space_group": "I4/mmm", "property": "Raman spectrum", "method": {"name": "harmonic modes at Γ, from force constants by perturbation theory in r²SCAN", "program": "The DFT code, with our own scripts for the modes and their symmetries", "known_error": "In our tests on 8 metals, half of 23 measured Raman lines were met within 2.1%, but three were 13 to 15% off."}, "notes": ["Only a few kinds of bond are examined in naming a mode's motion, so it may also stretch others.", "The lines' areas aren't calculated.", "The k-points can move a metal's low modes far: in our tests a denser mesh raised one by half in one metal, and made a large imaginary one real in another."], "caution": "Some of these results are doubtful; see the notes after them.", "values": {"lines_allowed_by_symmetry": 4, "strongest_line_cm-1": null, "strongest_line_percent_of_area": null, "strongest_line_efficiency_1e-9_per_cm_per_sr": null, "total_efficiency_1e-9_per_cm_per_sr": null, "lines": [{"frequency_cm-1": 60, "symmetry": "Eg", "kinetic_energy_and_motion": "Pd 73%, Ge 27%"}, {"frequency_cm-1": 112, "symmetry": "B1g", "kinetic_energy_and_motion": "Pd 100%"}, {"frequency_cm-1": 185, "symmetry": "A1g", "kinetic_energy_and_motion": "Ge 100%; stretches Ge–Ge"}, {"frequency_cm-1": 196, "symmetry": "Eg", "kinetic_energy_and_motion": "Ge 73%, Pd 27%; stretches Pd–Ge"}], "optical_modes_by_where_symmetry_allows_them": {"Raman": "A1g + B1g + 2Eg", "infrared": "2A2u + 2Eu"}}, "structure": {"cell": {"a": 4.41, "c": 10.233}, "sites": [["Sr", "2a", 0, 0, 0], ["Pd", "4d", 0, 0.5, 0.25], ["Ge", "4e", 0, 0, 0.3702]], "relaxed_in": "r²SCAN", "starting_structure": "a calculated one from the Materials Project"}, "ground_state": {"method": "r²SCAN", "program": "dft", "energy_above_hull_meV_per_atom": 0, "magnetic_order": "none"}, "notes_on_the_results": {"notes": ["In r²SCAN the crystal has no gap, so any laser would be in resonance.", "A separate calculation of its harmonic spectrum, by frozen waves, found no imaginary mode at its own wavevectors."]}, "run_times": {"this_property": ["r²SCAN DFPT Γ-point phonons with their ground state (5 atoms, 864 k-points): 2.1 min on 16 vCPUs (AMD EPYC)."]}}